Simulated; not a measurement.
{"formula": "ZrTa4S8", "space_group": "P6_3/mmc", "property": "optical response and colour of a metal", "method": {"name": "r²SCAN", "program": "dft", "known_error": "In our tests on 21 metals, its reflectance near 633 nm missed the measured one by 4 percentage points in the median, but by 19 to 28 in copper, TiN and AuAl₂, and in an earlier test by 38 in VN."}, "notes": ["The spectrum is that of independent particles, without local fields or spin–orbit coupling. The free electrons' damping isn't calculated, but taken as 0.1 eV. The transitions between bands are smeared by 0.1 eV, and their lifetimes, which would smooth peaks and dips, are left out.", "A reflectance is a flat surface's at normal incidence, and the colour is that of its mirror reflection in daylight. They and ε are means over polarisations. The film is free-standing and has that mean ε, and the sunlight is AM1.5G. The sphere is far smaller than the wavelength, and a value for a range is a mean over photon energy. The dip is the lowest clear local minimum from 390 to 750 nm, and its place is only rough."], "caution": "Some of these results are doubtful; see the notes after them.", "structure": {"cell": {"a": 6.655, "c": 12.955}, "sites": [["Zr", "2a", 0, 0, 0], ["Ta", "2b", 0, 0, 0.25], ["Ta", "6h", 0.4943, 0.9886, 0.25], ["S", "4f", "1/3", "2/3", 0.1264], ["S", "12k", 0.1686, 0.3372, 0.6288]], "relaxed_in": "r²SCAN", "starting_structure": "a guess, made by putting other elements into another crystal's structure, and relaxing or resizing it with learned potentials"}, "values": {"unscreened_plasma_energy_of_free_electrons_eV": null, "polarisation_of_plasmon_and_onset": "none, as they are those of the mean ε", "lowest_plasmon_eV": null, "interband_onset_eV": null, "reflectance_percent": {"450 nm": 33, "550 nm": 36, "633 nm": 37, "650 nm": 38}, "permittivity_at_633_nm": {"ε1": 9.2, "ε2": 9.9}, "dip_in_reflectance": {"wavelength_nm": 420, "reflectance_percent": 32}, "interband_ε2": {"0.5 eV": 3.7, "0.75 eV": 6.5, "1 eV": 9.2, "1.25 eV": 8.0, "1.5 eV": 9.8, "2 eV": 9.5, "3 eV": 8.5, "5 eV": 8.6}, "colour_CIELAB": {"L*": 67, "a*": -2, "b*": 3, "C*": 4}, "sunlight_absorbed_by_an_opaque_piece_percent": 62, "daylight_through_a_10_nm_film_percent": 40, "width_of_hyperbolic_range_eV": 0.0, "absorption_of_a_small_sphere_in_water_um2_per_um3": {"400 to 700 nm": 10, "700 to 1350 nm": 3.5}, "mean_interband_ε2_from_800_to_2500_nm": 7.7}, "ground_state": {"method": "r²SCAN", "program": "dft", "energy_above_hull_meV_per_atom": 0, "magnetic_order": "none"}, "notes_on_the_results": {"notes": ["In this method it is a semimetal, whose few free carriers depend on how the Fermi level is smeared. Their plasma energy comes out about 0.4 eV, which is too rough to count as a value, and the plasmon gets none either.", "Up to 8 eV, the mean ε₂ of the transitions between bands has local peaks of 11 at 1.8 eV, 11 at 2.4 eV, 9.9 at 3.4 eV and 10 at 6.0 eV. It is already over 1 at 0.3 eV, the lowest energy that is looked at, so no onset is given.", "At 633 nm, depending on the polarisation, it reflects 39% across c and 33% along c, a contrast of 7 points by the unrounded values.", "The absorption of a small sphere of it in water has no strong, clear peak between 0.5 and 5 eV, but rises to 30 μm² per μm³ by 5 eV. The sphere's plasmon needs ε₁ near −3.5 and a small ε₂.", "From 7.61 eV to 8 eV, the highest that is looked at, ε₁ is negative for one polarisation and positive for another, and that is the widest of several such stretches. But to count as hyperbolic it has to be larger in size than ε₂ in both, and no such range is 0.05 eV wide. Within that stretch it comes nearest at 7.99 eV, where ε is −1.1 + 7.0i across c and 0.63 + 7.1i along c.", "The remaining notes are on the crystal's structure and ground state.", "The ground state's bands, in r²SCAN, touch or overlap only slightly, and that functional can close a real gap.", "Spin–orbit coupling takes the ground state's density of states at the Fermi level from 0.08 to 0.06 per eV per atom."]}, "run_times": {"this_property": ["r²SCAN single point with independent-particle optics (26 atoms, 196 k-points, 305 bands, k·p interpolation between the k-points): 2.1 min on 16 vCPUs (Intel Xeon)."]}}